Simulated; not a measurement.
{"property": "how strain changes a hop's barrier", "host": "zinc-blende CdTe", "formula": "CdTe", "defect": "an interstitial O", "symbol": "O_i", "method": "Plane-wave PAW DFT in our DFT code, in a supercell of 256 sites with one k-point away from Γ, Gaussian smearing of 0.01 eV and no symmetry, at 0 K and without vibrations, dispersion or spin–orbit coupling. The starts are the lowest form and the highest saddle of the lowest path for long-range travel that a search with elastic bands had found in r²SCAN, without strain and with an older build. r²SCAN relaxed the atoms to 0.005 eV/Å without strain, and to 0.01 at each strain of the series. The saddle, to twice those forces, came from a minimum-mode search that tested its curvature and order once but not its ends, and was mostly followed by relaxations across that mode and our own Newton steps along it. HSE06 and PBEsol each moved the atoms again, without strain. Each method has its own lattice and elastic constants, and its cutoff's middle is 570 eV in r²SCAN, 510 eV in HSE06 and 510 eV in PBEsol. Each relaxed cell was searched for lower electronic states. A strained one starts from the unstrained structure and magnetic order, so another form may come lower under strain. Dipoles come from the stress less the perfect supercell's, averaged over the defect's own symmetry.", "known_error": "This kind missed its check against measurements. The main methods missed five measured migration volumes, all small, by 93% of their mean size on average. Only one was in a host with a gap, germanium, where r²SCAN has the right sign but over twice the size. No saddle's anisotropy was checked. A migration volume can depend on the supercell's size, mostly in oxides and Ge. In r²SCAN a larger supercell changed 13 of 77 migration volumes by over 10% and 0.5 Å³, with a median of 19% among those. Ten of them were among the 32 in oxides, and two among the five in Ge.", "definitions": "Strain and stress are positive in tension. The conventional cell's a lies along x and its b in the plane of x and y, and tensors are listed as xx, yy, zz, yz, xz and xy. The elastic dipole is minus the formation energy's slope in the strain, with the atoms' chemical potentials fixed. The relaxation volume is that energy's slope in the pressure, where 1 Å³ is 6.24 meV/GPa. It's the crystal's change of volume at a fixed number of sites. An atom's listed neighbours are only its nearest, and may leave out bonds that are over about a tenth longer. The barrier is the saddle's energy over the lowest form's, which needn't lie beside it, and leaves out the defect's formation. The migration dipole is the saddle's less the mean over the lowest form's orientations, and a positive migration volume means that pressure raises the barrier. Under biaxial strain the crystal is a film on the named plane with a free face, and under uniaxial stress a bar along the named direction with free sides, both by linear elasticity. Slopes are for the printed orientation under each equivalent plane or direction. The series takes at each sign the one that lowers the energy most, as if the defect could turn, and does so for the form and the saddle separately, so it gives the easiest copy of this hop, which needn't be enough for long-range travel. The barrier's slopes hold only while a strain splits the lowest form's orientations by less than kT.", "notes": ["Another form lay within 0.15 eV of the lowest, and could fall below it under strain.", "This charge needn't be the stable one at a given Fermi level."], "host_crystal": {"space_group": "F-43m", "a_b_c_Å": {"r²SCAN": [6.557, 6.557, 6.557], "HSE06": [6.564, 6.564, 6.564], "PBEsol": [6.49, 6.49, 6.49]}, "volume_per_atom_Å3": {"r²SCAN": 35.25, "HSE06": 35.35, "PBEsol": 34.17}, "bulk_modulus_GPa": {"r²SCAN": 40, "HSE06": 40, "PBEsol": 41}, "elastic_constants_in_r²SCAN_GPa": {"C11": 52, "C12": 35, "C44": 20}, "band_gap_eV": {"r²SCAN": 1.17, "HSE06": 1.5, "PBEsol": 0.65}, "gap_under_pressure_meV_per_GPa": {"r²SCAN": 79.6, "HSE06": 86.0, "PBEsol": 70.5}}, "lowest_form": {"charge": 0, "net_spin_μB": 0, "structure_in_r²SCAN": {"point_group_within_0.04_Å": "m", "in_words": "One O lies between the sites, with 1 Te at 1.91 Å and 1 Cd at 2.12 Å. The host's other largest moves are Te by 0.52 Å, Cd by 0.35 Å and Cd by 0.31 Å.", "nearest_atoms_Å": ["O 0.00 0.00 0.00", "Te 1.63 0.71 -0.71", "Cd -0.43 -1.47 1.47", "Cd -0.24 2.23 -2.24"]}, "Bader_charges_and_volumes_in_r²SCAN": "O -1.17 e and 19.7 Å³; the perfect host's Cd +0.62 e and 24.9 Å³; the perfect host's Te -0.62 e and 45.6 Å³", "elastic_dipole_eV": {"r²SCAN": [3.0, 3.8, 3.8, -1.4, -1.1, 1.1], "HSE06": [3.3, 4.1, 4.1, -1.6, -1.2, 1.2], "PBEsol": [3.0, 3.9, 3.9, -1.5, -1.0, 1.0]}, "relaxation_volume_Å3": {"r²SCAN": 14.1, "HSE06": 15.7, "PBEsol": 13.8}}, "saddle": {"charge": 0, "net_spin_μB": 0, "structure_in_r²SCAN": {"point_group_within_0.04_Å": "mm2", "in_words": "One O lies between the sites, with 1 Cd at 2.12 Å and 2 Te at 2.27 Å. The host's other largest moves are Cd by 0.61 Å.", "nearest_atoms_Å": ["O 0.00 0.00 0.00", "Cd 0.00 2.12 0.00", "Te -1.60 -0.26 -1.60", "Te 1.60 -0.26 1.60"]}, "Bader_charges_and_volumes_in_r²SCAN": "O -0.99 e and 17.3 Å³", "elastic_dipole_eV": {"r²SCAN": [1.9, 4.2, 1.9, 0.0, -0.7, 0.0], "HSE06": [1.9, 4.5, 1.9, 0.0, -0.8, 0.0], "PBEsol": [2.0, 4.4, 2.0, 0.0, -0.6, 0.0]}, "relaxation_volume_Å3": {"r²SCAN": 10.6, "HSE06": 11.1, "PBEsol": 10.9}}, "hop": {"largest_moves_between_its_ends": "O by (-1.1, 0.0, -1.1) Å", "barrier_eV": {"r²SCAN": 0.92, "HSE06": 1.07, "PBEsol": 0.69}, "migration_dipole_eV": {"r²SCAN": [-1.6, 0.6, -1.6, 0.0, -0.7, 0.0], "HSE06": [-2.0, 0.6, -2.0, 0.0, -0.8, 0.0], "PBEsol": [-1.5, 0.8, -1.5, 0.0, -0.6, 0.0]}, "migration_volume_Å3": {"r²SCAN": -3.6, "HSE06": -4.6, "PBEsol": -2.9}, "slopes_of_the_barrier": {"meV_per_%_of_biaxial_strain": {"(0 0 1), (1 0 0)": {"r²SCAN": -12, "HSE06": -12, "PBEsol": -13}, "(0 1 0)": {"r²SCAN": 41, "HSE06": 48, "PBEsol": 41}}, "meV_per_%_of_strain_under_uniaxial_stress": {"[1 1 0], [1 -1 0], [0 1 1], [0 1 -1]": {"r²SCAN": -6, "HSE06": -6, "PBEsol": -7}, "[1 0 -1]": {"r²SCAN": 14, "HSE06": 16, "PBEsol": 14}, "[1 0 1]": {"r²SCAN": 28, "HSE06": 32, "PBEsol": 27}}}, "classical_rates_with_an_assumed_prefactor_of_1e13_per_s": {"at_400_°C": {"log10_of_hops_per_s": {"r²SCAN": 6.1, "HSE06": 5.0, "PBEsol": 7.9}, "factor_at_1_GPa_of_pressure": {"r²SCAN": 1.5, "HSE06": 1.6, "PBEsol": 1.4}, "range_of_the_methods_in_decades": 2.8}}}, "agreement_of_the_methods": "Each of the defect's volumes and slopes has 3 methods. Of the 7 that aren't close to zero, they agree on every sign, and their range is a median 12% of the largest size. A repeat with r²SCAN in VASP gave no value of the migration volume. Its run didn't finish.", "series_in_r²SCAN": {"hydrostatic_pressure": {"volume_change_%": [-1.5, 0.0, 1.5], "pressure_GPa": [0.63, 0.0, -0.58], "lowest_form": {"change_in_formation_energy_meV": [54, 0, -53], "mean_distance_from_O_to_its_1_nearest_Te_Å": [1.913, 1.912, 1.912]}, "saddle": {"change_in_formation_energy_meV": [41, 0, -39], "mean_distance_from_O_to_its_1_nearest_Cd_Å": [2.12, 2.122, 2.123]}, "barrier_eV": [0.904, 0.917, 0.931]}, "biaxial_strain_on_(0 0 1)_unless_another_is_named": {"strain_%": [-2.0, -1.0, 0.0, 1.0, 2.0], "stress_GPa": [-0.84, -0.41, 0.0, 0.38, 0.75], "volume_change_per_unit_strain": 0.65, "lowest_form": {"plane": ["(0 0 1)", "(0 0 1)", null, "(1 0 0)", "(1 0 0)"], "change_in_formation_energy_meV": [28, 15, 0, -37, -76], "mean_distance_from_O_to_its_1_nearest_Te_Å": [1.913, 1.913, 1.912, 1.911, 1.912]}, "saddle": {"plane": ["(0 1 0)", "(0 1 0)", null, "(0 0 1)", "(0 0 1)"], "change_in_formation_energy_meV": [-36, -18, 0, -36, -74], "mean_distance_from_O_to_its_1_nearest_Cd_Å": [2.12, 2.121, 2.122, 2.122, 2.122]}, "barrier_eV": [0.854, 0.884, 0.917, 0.918, 0.919]}, "uniaxial_stress_along_[1 1 0]_unless_another_is_named": {"strain_%": [-1.0, 0.0, 1.0], "stress_GPa": [-0.4, 0.0, 0.39], "volume_change_per_unit_strain": 0.33, "lowest_form": {"direction": ["[1 -1 0]", null, "[0 1 -1]"], "change_in_formation_energy_meV": [-3, 0, -33], "mean_distance_from_O_to_its_1_nearest_Te_Å": [1.912, 1.912, 1.911]}, "saddle": {"direction": ["[1 0 1]", null, "[1 1 0]"], "change_in_formation_energy_meV": [-16, 0, -18], "mean_distance_from_O_to_its_1_nearest_Cd_Å": [2.122, 2.122, 2.122]}, "barrier_eV": [0.904, 0.917, 0.931]}}, "run_times": ["r²SCAN relaxation and search for lower states of the perfect supercell, in our DFT code (256 atoms): 602 s on 32 vCPUs (AMD EPYC).", "r²SCAN relaxation and search for lower states, in our DFT code (257 atoms): 1,329 s on 32 vCPUs (AMD EPYC).", "r²SCAN relaxations and searches for lower states under strain of the perfect supercell, in our DFT code, 8 runs (256 atoms): 1,583 to 6,688 s each on 32 vCPUs (AMD EPYC, Intel Xeon).", "r²SCAN relaxations and searches for lower states under strain of the perfect supercell, in our DFT code, in which at least one calculation stopped for want of memory (256 atoms): 3,818 s on 32 vCPUs (Intel Xeon).", "r²SCAN relaxations and searches for lower states under strain, in our DFT code, in which at least one calculation stopped for want of memory (257 atoms): 3,682 s on 32 vCPUs (AMD EPYC 9755).", "r²SCAN relaxations and searches for lower states under strain, in our DFT code (257 atoms): 7,235 s on 32 vCPUs (AMD EPYC).", "r²SCAN saddle search and search for lower states, in our DFT code (257 atoms): 2,587 s on 32 vCPUs (AMD EPYC).", "r²SCAN saddle searches and searches for lower states under strain, in our DFT code (257 atoms): 16,946 s on 32 vCPUs (AMD EPYC 9755).", "HSE06 relaxation and search for lower states of the perfect supercell, in our DFT code (256 atoms): 231 s on one H200.", "HSE06 relaxation and search for lower states, in our DFT code (257 atoms): 319 s on one H100.", "HSE06 saddle search and search for lower states, in our DFT code (257 atoms): 283 s on one H100.", "PBEsol relaxation and search for lower states of the perfect supercell, in our DFT code (256 atoms): 862 s on 32 vCPUs (Intel Xeon).", "PBEsol relaxation and search for lower states, in our DFT code (257 atoms): 1,075 s on 32 vCPUs (Intel Xeon).", "PBEsol saddle search and search for lower states, in our DFT code (257 atoms): 481 s on 32 vCPUs (AMD EPYC)."]}